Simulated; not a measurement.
{"formula": "Zn2SnO4", "space_group": "Cmmm", "property": "point defect", "of": {"defect": "N on O's site", "site": ["O", "4g", 0.2533, 0, 0]}, "method": {"name": "HSE06 supercell at one k-point, with the atoms held where r²SCAN left them after a search in PBEsol, and corrected for its size", "program": "VASP 6.6.1, with our DFT code for the band gap and the permittivities, and pydefect 0.10.1 for the correction", "known_error": "Only two deep acceptors' levels were checked, which were 0.06 and 0.13 eV deeper than measured; it binds localised holes less deeply than our study in r²SCAN, by up to 2 eV in the widest gaps."}, "notes": ["Charges from +1 to −1 were calculated, in a supercell of 63 atoms whose images lie 9.5 Å apart. There, at one mean-value k-point, away from Γ, VASP relaxed twelve defect structures with PBEsol, and then, with r²SCAN, the best at each charge that the defect held. A relaxation stops, often at its first step in the second functional, once it is predicted to gain under 4 meV more in the first or 8 meV in the second, and that gain is counted. One that runs out of steps may have up to 50 meV left. The size correction (after Kumagai and Oba) uses a static permittivity of 9 to 41 by axis. Of two sites it is on the one that is lowest at a charge of −1, by 0.74 eV in PBEsol. Its other charges were started only there, and on another site its levels may differ.", "VASP then ran HSE06 on three of the defect's structures and on the perfect cell, with the atoms held. Those are the states that were stable in r²SCAN or might become so, and the hybrid hasn't tested any other charge. The valence-band top is the perfect cell's highest level, moved by r²SCAN's step from its k-point to the true top, and the gap of 2.5 eV is HSE06's by our DFT code. These values leave out spin–orbit coupling, which hardly changes the ground state's gap.", "Only the nearest neighbours are listed, so longer bonds may be left out.", "The remaining notes are on the crystal's structure and ground state.", "The gap of an oxide of Zn, Cd, In or tetravalent Sn in r²SCAN is often half the real one."], "caution": "Some of these results are doubtful; see the notes after them.", "values": {"host_band_gap_eV": 2.48, "stable_charges": [0, -1], "further_charges_may_be_stable": true, "transition_levels": [{"charges": "0/-1", "above_valence_band_eV": 1.08, "below_conduction_band_eV": 1.4}]}, "structure": {"cell": {"a": 5.701, "b": 8.912, "c": 3.222}, "sites": [["Zn", "4i", 0, 0.163, 0], ["Sn", "2c", 0.5, 0, 0.5], ["O", "4g", 0.2533, 0, 0], ["O", "4j", 0, 0.2759, 0.5]], "relaxed_in": "r²SCAN", "starting_structure": "a guess, made by putting other elements into another crystal's structure, and relaxing or resizing it with learned potentials"}, "ground_state": {"method": "r²SCAN", "program": "our DFT code", "energy_above_hull_meV_per_atom": 51, "magnetic_order": "none"}, "notes_on_the_results": {"notes": ["As the Fermi level rises through the gap, the defect's charge goes from 0 to −1. (0/−1) lies 1.08 eV above the valence-band top and 1.40 eV below the conduction-band bottom. No positive state was found to be stable in the gap (but no starting structure put a second hole into the first one's distortion).", "Counting from the valence-band top, the study from r²SCAN's energies, in the same gap, has (0/−1) at 1.06 eV. That study's energy at a charge of 0 isn't plain r²SCAN's, whose self-interaction tends to spread a carrier. The trapped hole's energy is taken from its orbital, as calculated in the same structure without that carrier.", "At a charge of −1, it has 2 Zn at 1.95 Å and 2 Sn at 2.08 Å, where O had 2 Zn at 2.05 Å and 2 Sn at 2.14 Å. At a charge of 0, with one unpaired electron and 61% of the atoms' spin on one N, it has 2 Zn at 2.02 to 2.07 Å and 2 Sn at 2.14 Å, where O had 2 Zn at 2.05 Å and 2 Sn at 2.14 Å.", "With self-interaction taken out, the study in r²SCAN traps a hole 1.06 eV from the valence-band top, at a charge of 0. Methods can differ by half an eV or more on such a carrier, even on one structure.", "HSE06 often makes so wide a gap too narrow, by a few tenths of an eV or, in the widest, by over 2 eV, so levels may lie further from one edge or both than is given, and one just inside the true gap may be missed.", "The remaining notes are on the crystal's structure and ground state.", "Another structure of this formula, one from the Materials Project in space group Imma, lies 32 meV per atom below the crystal."]}, "run_times": {"this_property": ["Our DFT code, r²SCAN single point (7 atoms, 120 k-points): 4 s on 4 vCPUs (AMD EPYC).", "Our DFT code, HSE06 single point with band energies (7 atoms, 225 k-points, bands at 3 k-points): 39 s on 16 vCPUs (AMD EPYC).", "Our DFT code, r²SCAN single point with band energies (7 atoms, 250 k-points, bands at 4 k-points): 6 s on 4 vCPUs (AMD EPYC).", "Our DFT code, r²SCAN DFPT Γ-point phonons, permittivity and Born charges with their ground state (7 atoms, 288 k-points, further k-points of its own for the field's response): 37 s on 16 vCPUs (AMD EPYC).", "pydefect, finite-size charge corrections, 21 runs: 2 to 4 s each on 4 vCPUs (AMD EPYC), summing to 57 s.", "Its runs, timed or not, include those on the perfect crystal, and the semilocal search for the defect's structures."]}}